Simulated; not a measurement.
{"formula": "AuZn7", "space_group": "Fm-3m", "property": "optical response and colour of a metal", "method": {"name": "r²SCAN", "program": "dft", "known_error": "In our tests on 21 metals, its reflectance near 633 nm missed the measured one by 4 percentage points in the median, but by 19 to 28 in copper, TiN and AuAl₂, and in an earlier test by 38 in VN."}, "notes": ["The spectrum is that of independent particles, without local fields or spin–orbit coupling. The free electrons' damping isn't calculated, but taken as 0.1 eV. The transitions between bands are smeared by 0.1 eV, and their lifetimes, which would smooth peaks and dips, are left out.", "A reflectance is a flat surface's at normal incidence, and the colour is that of its mirror reflection in daylight. They and ε are means over polarisations. The film is free-standing and has that mean ε, and the sunlight is AM1.5G. The sphere is far smaller than the wavelength, and a value for a range is a mean over photon energy.", "The lowest plasmon is taken as the first energy at which ε₁ rises through zero with an ε₂ under 2, or under 5 if that zero is sharp. The strongest peak of energy loss can lie far higher. Over 8 eV ε₁ often grazes zero, so the plasmon can be many eV wide, and another zero could have counted. Its energy hasn't been tested against measurement."], "structure": {"cell": {"a": 7.761}, "sites": [["Au", "4a", 0, 0, 0], ["Zn", "4b", 0.5, 0.5, 0.5], ["Zn", "24d", 0, 0.25, 0.25]], "relaxed_in": "r²SCAN", "starting_structure": "a calculated one from the Alexandria database"}, "values": {"unscreened_plasma_energy_of_free_electrons_eV": 9.15, "lowest_plasmon_eV": 11.32, "interband_onset_eV": null, "reflectance_percent": {"450 nm": 84, "550 nm": 89, "633 nm": 91, "650 nm": 91}, "permittivity_at_633_nm": {"ε1": -34, "ε2": 10}, "interband_ε2": {"0.5 eV": 136, "0.75 eV": 85, "1 eV": 57, "1.25 eV": 30, "1.5 eV": 18, "2 eV": 8.9, "3 eV": 5.4, "5 eV": 2.6}, "plasmonic_quality_−ε1/ε2_at_633_nm": 3.3, "colour_CIELAB": {"L*": 96, "a*": -1, "b*": 4, "C*": 4}, "sunlight_absorbed_by_an_opaque_piece_percent": 11, "daylight_through_a_10_nm_film_percent": 22, "absorption_of_a_small_sphere_in_water_um2_per_um3": {"400 to 700 nm": 8.7, "700 to 1350 nm": 0.77}, "mean_interband_ε2_from_800_to_2500_nm": 59}, "ground_state": {"method": "r²SCAN", "program": "dft", "energy_above_hull_meV_per_atom": 58, "magnetic_order": "none"}, "notes_on_the_results": {"notes": ["With the transitions between bands, the lowest plasmon lies at 11.32 eV, where the mean ε₁ rises through zero and ε₂, with the free electrons' part, is 1.2.", "Up to 8 eV, the mean ε₂ of the transitions between bands has a local peak of 10 at 3.5 eV. It is already over 1 at 0.3 eV, the lowest energy that is looked at, so no onset is given. A clear window, in which it stays under 1 just above the plasmon, is looked for only where the plasmon lies under 5 eV.", "Between 0.5 and 5 eV, a small sphere of it in water absorbs with its most prominent peak at 3.16 eV, where its cross-section for each volume is 34 μm² per μm³ and ε is −7.9 + 7.3i. By 5 eV that cross-section has risen further, to 129. The sphere's plasmon needs ε₁ near −3.5 and a small ε₂."]}, "run_times": {"this_property": ["r²SCAN single point with independent-particle optics (8 atoms, 8×8×8 k-mesh, 93 bands, k·p interpolation between the k-points): 47 s on 4 vCPUs (AMD EPYC)."]}}